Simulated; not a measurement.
{"material": "amorphous SiO₂/largely crystalline HfO₂ with an oxide layer of 50% Be and 50% Nb, at 10.9×10¹⁴ cations/cm²", "family": "thinner and thicker dipole layers between amorphous silica and largely crystalline hafnia", "design": {"dopant": "Nb", "codopant": "Be", "share": 50, "cations": 12}, "added_cations_1e14_per_cm2": {"Be": 5.44, "Nb": 5.44}, "method": "Learned potentials made this structure. NEP89 quenched the two films, and PET-MAD relaxed them, and then, with every mass set to 25 u, melted the middle of the stack at 5000 K, held it at 3200 K for 4.5 ps, cooled it to 1400 K in 9 ps and then to 100 K, and relaxed it. r²SCAN at 500 eV (PAW, Γ point, dipole correction) then relaxed it for up to 12 steps, towards 0.12 eV/Å. Atoms tagged 0 stayed where the potentials put them, and those tagged 2 moved as one body. The undoped stacks' and crystalline oxides' values were calculated beforehand in the DFT code, with the same PAW files. A threshold shift is the vacuum step of a blank, which is the same stack with a layer of HfO₂, less this stack's. The blank's layer has as many cations as this one. What HSE06 adds to the blank is taken from a blank with eight. No cell was tested for whether bonds still join the silica to the hafnia.", "check_against_measurements": "At this dose the method failed its check. With La, Al and Y, mean shifts from the blank were 0.37 V off, where predicting no shift gives 0.29, though the three came out in the measured order. From the stack with no layer, which wasn't the check's zero, they were 0.20 V off. The measured values were interpolated or scaled from other doses, and the other elements and quantities are unchecked at this one. No measured shift was compared for Be. No measured shift was compared for Nb.", "limits": "There is no silicon channel, gate metal or fixed charge, and the layer was put at the interface by hand. The potentials have no explicit long-range electrostatics. PET-MAD's energies favour large dipoles more than r²SCAN's do, so it probably exaggerates differences between layers. The slab's free faces can set its gap. The melt's height is fixed by an assumed volume for each oxide, which the added thickness mostly repeats.", "note": "This is one small glass. Its step scatters from glass to glass by 0.6 to 1.2 V, depending on the layer, so only the mean of many is a prediction. A state's shares are as the DFT code divides it among the atoms, and another division would give other shares.", "zero_of_the_shifts": "The blank only adds HfO₂ to HfO₂, which should shift nothing, yet its vacuum step lies 0.41 ± 0.05 V from that of the stack with no layer, for an unknown cause. So the zero of these shifts is unsure by about that much, and those from the blank were mostly more negative than the measured ones. This layer's mean shift is negative from the blank and positive from the stack with no layer, so the calculation doesn't show which way it moves a threshold.", "threshold_shift_of_all_cells_V": {"mean": -0.128, "standard_error": 0.07, "cells": 126, "mean_from_the_stack_with_no_layer": 0.292}, "r2SCAN": {"vacuum_step_hafnia_less_silica_eV": -0.982, "slab_gap_eV": 2.554, "highest_filled_state_shares": {"Si": 0.0, "O": 0.95, "Hf": 0.05, "Be": 0.0, "Nb": 0.0}, "lowest_empty_state_shares": {"Si": 0.01, "O": 0.31, "Hf": 0.02, "Be": 0.01, "Nb": 0.66}, "threshold_shift_V": -0.947, "largest_force_left_eV_per_angstrom": 0.058, "dopants": {"Be": {"effective_coordination_number": 3.83, "oxygen_bond_angstrom": 1.632, "share_of_its_oxygens_on_Si": 0.15, "share_of_its_oxygens_on_Hf": 0.85}, "Nb": {"effective_coordination_number": 4.67, "oxygen_bond_angstrom": 1.917, "share_of_its_oxygens_on_Si": 0.19, "share_of_its_oxygens_on_Hf": 0.65}}, "Si_O_Si_bridges": 42, "oxygens_on_one_Si": 12, "O_O_bonds": 0}, "structure_from_the_learned_potentials": {"cell_angstrom": [10.5, 10.5, 30.0], "elements": "Si Si O O Si O O Si O Si Si Si O O O O Si Si O O O O Si O O O O O Si O Si O O O O O Si O Si O Si O O O O O O O O O Si O Si Si Si Si O Si O O O O O Si Si O O O O O O Si O Hf O Hf O O O O O O O O O Hf O Hf Hf O O O O O O Hf Hf O Hf Hf O O O O O O Hf Hf O Hf Hf Hf O O Hf O Hf O O Hf O Hf O O Hf Hf O Hf O O O O O O Hf O O O O Hf O Hf O O O O O O O Be O O Nb Nb Nb O O O O O O Nb O Be O Be Be O Be Be O Nb O O O Nb O", "tags": "011000010001101000101101010110100101011010111000000101110001111011010101222121111121211212211212111121122221112122212222222212112221112211221111111111111111111111111111111111111", "positions_angstrom": [[4.136, 7.156, 6.451], [8.274, 0.387, 11.521], [7.329, 4.122, 11.32], [8.192, 3.64, 8.769], [0.783, 10.255, 6.103], [3.46, 0.611, 9.135], [5.888, 6.121, 8.669], [3.999, 8.273, 11.81], [10.328, 5.417, 8.047], [1.398, 2.364, 6.596], [1.23, 7.497, 6.022], [7.392, 7.037, 12.983], [8.118, 9.583, 10.6], [1.045, 3.868, 6.172], [5.803, 2.66, 9.751], [9.166, 0.664, 8.968], [3.33, 0.616, 7.527], [4.938, 7.411, 9.066], [4.765, 4.566, 11.212], [4.761, 0.127, 6.988], [6.617, 8.333, 13.569], [0.72, 3.61, 16.767], [5.347, 4.935, 7.647], [2.404, 8.509, 11.464], [4.253, 4.158, 8.556], [7.311, 0.228, 12.814], [7.31, 9.97, 7.204], [1.073, 6.605, 10.217], [8.858, 8.158, 10.638], [4.71, 5.647, 6.331], [7.342, 3.066, 10.075], [0.608, 2.029, 7.977], [0.932, 1.259, 5.467], [1.106, 0.732, 10.135], [3.703, 7.352, 8.009], [3.135, 2.664, 10.506], [5.804, 9.42, 7.272], [3.207, 1.658, 14.625], [10.24, 6.06, 13.639], [8.168, 1.87, 6.822], [10.468, 1.573, 9.366], [9.794, 10.191, 6.699], [5.515, 3.205, 13.246], [7.854, 1.721, 10.765], [4.95, 9.546, 11.812], [0.265, 6.257, 5.578], [1.03, 7.616, 7.651], [5.348, 8.243, 6.204], [2.071, 10.156, 7.121], [5.714, 8.797, 8.776], [7.937, 3.423, 7.195], [10.175, 2.814, 10.37], [8.584, 0.428, 7.446], [2.652, 1.101, 10.46], [4.432, 3.507, 10.018], [1.095, 7.592, 11.543], [6.418, 3.913, 7.019], [10.377, 4.962, 6.485], [2.784, 7.264, 5.594], [4.492, 7.285, 10.602], [10.218, 8.44, 11.486], [6.407, 5.736, 13.114], [6.407, 4.503, 17.395], [0.256, 6.779, 8.816], [6.007, 4.428, 12.253], [7.82, 7.183, 11.418], [2.973, 2.084, 6.898], [9.348, 7.546, 9.222], [0.846, 8.879, 5.251], [0.998, 6.91, 13.034], [8.918, 4.305, 6.24], [10.216, 4.87, 16.531], [3.619, 0.356, 24.684], [10.239, 7.354, 23.221], [6.105, 2.104, 22.921], [8.75, 5.481, 20.729], [6.102, 5.603, 22.928], [2.476, 4.043, 20.56], [5.405, 10.453, 14.342], [4.451, 5.335, 18.872], [0.281, 0.88, 14.844], [2.058, 6.751, 19.637], [0.854, 9.102, 22.929], [6.888, 8.588, 20.416], [0.851, 5.605, 22.934], [0.241, 1.754, 16.995], [9.701, 7.264, 21.01], [2.326, 2.105, 24.313], [3.606, 7.982, 15.175], [8.867, 3.853, 24.689], [8.828, 2.109, 22.725], [10.369, 8.785, 16.546], [10.204, 0.355, 21.114], [3.581, 2.111, 22.729], [4.768, 7.004, 21.025], [10.238, 3.854, 23.218], [3.544, 2.324, 20.669], [10.288, 1.561, 18.945], [9.104, 2.128, 20.559], [6.049, 0.621, 19.407], [6.104, 9.103, 22.926], [7.017, 5.951, 19.808], [10.066, 3.93, 21.044], [3.579, 9.102, 22.732], [3.617, 3.854, 24.687], [8.825, 5.603, 22.733], [2.325, 5.603, 24.318], [0.7, 7.677, 18.364], [7.513, 7.148, 16.728], [8.671, 9.124, 20.621], [2.324, 9.102, 24.316], [5.531, 6.329, 17.193], [8.867, 0.356, 24.68], [8.866, 7.354, 24.691], [7.574, 9.102, 24.314], [7.787, 0.572, 20.426], [10.242, 0.354, 23.212], [6.426, 3.853, 24.739], [3.576, 5.603, 22.731], [7.576, 2.105, 24.31], [3.616, 7.353, 24.686], [4.992, 0.354, 23.215], [6.428, 0.356, 24.739], [1.176, 3.852, 24.745], [6.068, 4.026, 19.421], [7.574, 5.602, 24.316], [3.986, 6.259, 15.988], [2.729, 10.129, 18.41], [1.179, 0.355, 24.739], [1.176, 7.356, 24.749], [6.426, 7.354, 24.741], [4.869, 2.323, 19.138], [4.888, 0.6, 21.018], [1.104, 9.418, 19.365], [4.988, 3.854, 23.214], [8.828, 9.1, 22.731], [7.227, 2.237, 18.392], [2.233, 1.067, 19.764], [0.854, 2.106, 22.926], [4.988, 7.352, 23.215], [4.925, 3.949, 21.117], [8.76, 0.84, 14.342], [7.678, 3.599, 20.538], [5.37, 7.749, 18.509], [5.264, 2.534, 16.243], [7.928, 9.658, 15.322], [2.3, 8.425, 17.113], [1.732, 0.402, 16.924], [9.264, 8.443, 18.759], [6.39, 9.195, 14.934], [10.136, 4.889, 12.51], [8.965, 2.781, 13.662], [10.141, 3.026, 12.294], [5.19, 1.847, 14.561], [8.396, 8.71, 16.984], [2.747, 0.571, 12.022], [8.727, 4.189, 16.423], [10.342, 5.943, 17.737], [3.949, 7.604, 13.307], [8.805, 6.811, 13.778], [0.135, 5.565, 15.118], [3.393, 5.715, 20.435], [9.672, 0.704, 12.329], [6.01, 9.771, 12.871], [4.674, 10.205, 18.17], [5.595, 9.041, 17.627], [5.981, 7.382, 19.995], [2.108, 9.481, 14.693], [1.292, 9.424, 16.128], [0.722, 0.43, 19.909], [8.886, 1.524, 16.437], [1.924, 0.748, 13.741], [7.074, 9.759, 17.874], [5.35, 8.549, 16.043], [7.115, 1.911, 14.949], [7.326, 2.894, 16.65], [1.234, 2.488, 12.972]]}, "structure_after_r2SCAN": {"cell_angstrom": [10.5, 10.5, 30.0], "elements": "Si Si O O Si O O Si O Si Si Si O O O O Si Si O O O O Si O O O O O Si O Si O O O O O Si O Si O Si O O O O O O O O O Si O Si Si Si Si O Si O O O O O Si Si O O O O O O Si O Hf O Hf O O O O O O O O O Hf O Hf Hf O O O O O O Hf Hf O Hf Hf O O O O O O Hf Hf O Hf Hf Hf O O Hf O Hf O O Hf O Hf O O Hf Hf O Hf O O O O O O Hf O O O O Hf O Hf O O O O O O O Be O O Nb Nb Nb O O O O O O Nb O Be O Be Be O Be Be O Nb O O O Nb O", "tags": "011000010001101000101101010110100101011010111000000101110001111011010101222121111121211212211212111121122221112122212222222212112221112211221111111111111111111111111111111111111", "positions_angstrom": [[4.136, 7.156, 6.451], [8.261, 0.352, 11.486], [7.396, 4.086, 11.312], [8.192, 3.64, 8.769], [0.783, 10.255, 6.103], [3.46, 0.611, 9.135], [5.888, 6.121, 8.669], [4.049, 8.212, 11.831], [10.328, 5.417, 8.047], [1.398, 2.364, 6.596], [1.23, 7.497, 6.022], [7.501, 6.949, 12.989], [8.118, 9.533, 10.584], [1.045, 3.868, 6.172], [5.808, 2.679, 9.746], [9.166, 0.664, 8.968], [3.33, 0.616, 7.527], [4.938, 7.411, 9.066], [4.814, 4.538, 11.256], [4.761, 0.127, 6.988], [6.732, 8.248, 13.562], [1.065, 3.55, 16.665], [5.347, 4.935, 7.647], [2.456, 8.495, 11.492], [4.253, 4.158, 8.556], [7.365, 0.159, 12.815], [7.31, 9.97, 7.204], [1.098, 6.61, 10.202], [8.895, 8.133, 10.64], [4.71, 5.647, 6.331], [7.359, 3.041, 10.066], [0.608, 2.029, 7.977], [0.932, 1.259, 5.467], [1.121, 0.757, 10.146], [3.703, 7.352, 8.009], [3.13, 2.698, 10.48], [5.804, 9.42, 7.272], [3.377, 1.6, 14.572], [10.361, 6.01, 13.662], [8.168, 1.87, 6.822], [10.47, 1.574, 9.368], [9.794, 10.191, 6.699], [5.686, 3.104, 13.228], [7.781, 1.655, 10.727], [5.012, 9.474, 11.86], [0.265, 6.257, 5.578], [1.03, 7.616, 7.651], [5.348, 8.243, 6.204], [2.071, 10.156, 7.121], [5.714, 8.797, 8.776], [7.937, 3.423, 7.195], [10.13, 2.799, 10.369], [8.584, 0.428, 7.446], [2.67, 1.13, 10.441], [4.447, 3.526, 10.026], [1.137, 7.588, 11.532], [6.418, 3.913, 7.019], [10.377, 4.962, 6.485], [2.784, 7.264, 5.594], [4.505, 7.25, 10.594], [10.263, 8.447, 11.466], [6.512, 5.655, 13.144], [6.718, 4.44, 17.267], [0.256, 6.779, 8.816], [6.086, 4.369, 12.261], [7.918, 7.107, 11.425], [2.973, 2.084, 6.898], [9.36, 7.544, 9.211], [0.846, 8.879, 5.251], [1.05, 6.905, 13.01], [8.918, 4.305, 6.24], [10.525, 4.798, 16.538], [4.014, 0.305, 24.579], [10.634, 7.302, 23.116], [6.5, 2.053, 22.816], [9.164, 5.43, 20.596], [6.498, 5.552, 22.823], [2.856, 3.983, 20.481], [5.52, 10.318, 14.41], [4.814, 5.261, 18.783], [0.482, 0.739, 14.734], [2.445, 6.702, 19.561], [1.249, 9.051, 22.823], [7.262, 8.522, 20.348], [1.246, 5.554, 22.829], [0.53, 1.696, 16.865], [10.119, 7.207, 20.871], [2.721, 2.054, 24.208], [3.872, 7.903, 15.176], [9.262, 3.802, 24.584], [9.223, 2.058, 22.62], [10.674, 8.659, 16.454], [10.595, 0.305, 21.01], [3.976, 2.06, 22.624], [5.147, 6.936, 20.936], [10.634, 3.803, 23.113], [3.907, 2.26, 20.571], [10.64, 1.488, 18.819], [9.506, 2.072, 20.474], [6.393, 0.524, 19.318], [6.499, 9.052, 22.82], [7.384, 5.88, 19.751], [10.457, 3.868, 20.953], [3.974, 9.051, 22.627], [4.012, 3.802, 24.582], [9.22, 5.552, 22.627], [2.72, 5.552, 24.212], [1.024, 7.592, 18.347], [7.854, 7.021, 16.675], [9.033, 9.086, 20.53], [2.72, 9.051, 24.211], [5.822, 6.26, 17.123], [9.262, 0.305, 24.574], [9.261, 7.303, 24.586], [7.969, 9.051, 24.208], [8.17, 0.524, 20.28], [10.637, 0.303, 23.107], [6.821, 3.801, 24.634], [3.971, 5.552, 22.626], [7.971, 2.054, 24.204], [4.011, 7.302, 24.581], [5.387, 0.303, 23.109], [6.824, 0.305, 24.634], [1.571, 3.801, 24.64], [6.428, 3.961, 19.31], [7.969, 5.551, 24.211], [4.235, 6.176, 15.952], [3.048, 10.065, 18.312], [1.574, 0.304, 24.634], [1.571, 7.305, 24.643], [6.821, 7.303, 24.636], [5.223, 2.248, 19.05], [5.258, 0.541, 20.932], [1.442, 9.356, 19.283], [5.383, 3.802, 23.108], [9.223, 9.049, 22.626], [7.5, 2.13, 18.227], [2.586, 1.016, 19.648], [1.249, 2.054, 22.82], [5.384, 7.3, 23.11], [5.314, 3.884, 21.011], [8.932, 0.717, 14.285], [8.106, 3.527, 20.31], [5.738, 7.655, 18.468], [5.454, 2.537, 16.177], [8.165, 9.526, 15.245], [2.608, 8.348, 17.032], [2.0, 0.318, 16.833], [9.595, 8.388, 18.674], [6.609, 9.103, 14.934], [10.27, 4.815, 12.566], [9.115, 2.697, 13.719], [10.242, 2.96, 12.305], [5.356, 1.763, 14.561], [8.717, 8.591, 16.903], [2.887, 0.542, 11.952], [9.066, 4.07, 16.446], [10.639, 5.82, 17.796], [4.041, 7.473, 13.284], [8.903, 6.713, 13.794], [0.33, 5.58, 15.142], [3.773, 5.654, 20.369], [9.686, 0.695, 12.232], [6.077, 9.687, 12.914], [4.994, 10.102, 18.105], [5.931, 8.935, 17.594], [6.377, 7.295, 19.922], [2.363, 9.405, 14.631], [1.576, 9.333, 16.079], [1.075, 0.382, 19.786], [9.171, 1.426, 16.33], [2.126, 0.634, 13.694], [7.396, 9.651, 17.797], [5.65, 8.393, 16.041], [7.275, 1.703, 14.963], [7.611, 2.816, 16.543], [1.334, 2.367, 12.906]]}, "run_times": ["melt and quench of 2 cells with the learned potential PET-MAD, 64 runs (177 atoms): 2,100 to 5,420 s each on 4 vCPUs (AMD EPYC, Intel Xeon).", "r²SCAN relaxation, 127 runs (177 atoms): 115 to 738 s each on 16 vCPUs (AMD EPYC, Intel Xeon).", "HSE06 single point, 4 runs (177 atoms): 435 to 541 s each on 16 vCPUs (AMD EPYC)."]}